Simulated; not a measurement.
{"formula": "Sr2Bi2Ti2OF2", "space_group": "I4/mmm", "property": "surface energy and work function", "of": {"face": "(0 0 1)", "terminations": ["half a plane of Sr, with 2 F at 1.38 Å beneath it as cut", "half a plane of Sr, with Bi at 1.89 Å beneath it as cut"]}, "method": {"name": "r²SCAN on a slab", "program": "dft", "known_error": "In our r²SCAN tests on four faces of Fe and Ni, work functions were 0.25 to 1.0 eV too low, and Fe's mean surface energy matched measurement; other magnets' are untested."}, "notes": ["Those differ slightly, which adds to the error of any difference between the runs, and can by itself fail a check.", "The slab was started in the crystal's magnetic order, and no other was tried at the face.", "The surface stress is rough: in our test on one face of a metal, it went from 0.8 to 1.9 N/m with the mesh and the thickness.", "The moments are sizes, for each element's outermost atoms, however deep those lie. Each is within a sphere whose radius is about 0.4 of its atom's shortest bond, so a change in that bond at the face changes the value by that alone.", "The cut leaves half of one plane on each side, and a face that ends in a whole plane can have very different values.", "The slab's two sides differ, so its energy and stress are their means, and any pair of numbers is in the order of the terminations.", "The slab is bare and stoichiometric. A learned potential (PET-OMat) chose its cut and starting positions, from which r²SCAN relaxed it, with its middle held. A reconstruction may have been missed, and no other thickness was tried.", "The values leave out spin–orbit coupling.", "The remaining notes are on the crystal's structure and ground state.", "Without a U, r²SCAN can turn an insulating oxide or halide with moments into a metal.", "r²SCAN can give a metal moments that are too large, or that the real one lacks, and can choose the wrong order."], "caution": "The crystal's structure or ground state is in some doubt; see the notes after the results.", "values": {"mean_surface_energy_J_per_m2": 0.9, "work_function_eV": [2.12, 1.65], "mean_tensile_surface_stress_averaged_over_directions_N_per_m": -0.2, "outer_atoms_move_out_from_slab_middle_A": [{"Sr": -0.2}, {"Sr": -0.65}], "moment_within_spheres_of_topmost_atoms_μB": [{"Ti": 0.48}, {"Ti": 0.48}], "their_moment_within_spheres_in_the_crystal_μB": [{"Ti": 0.49}, {"Ti": 0.49}]}, "structure": {"cell": {"a": 4.135, "c": 21.483}, "sites": [["Sr", "4e", 0, 0, 0.1856], ["Bi", "4e", 0, 0, 0.4022], ["Ti", "4c", 0, 0.5, 0], ["O", "2a", 0, 0, 0], ["F", "4d", 0, 0.5, 0.25]], "relaxed_in": "r²SCAN", "starting_structure": "a calculated one from the Materials Project", "slab": {"atoms": 36, "thickness_A": 10.7, "surface_cell": {"a": 8.34, "b": 8.21, "gamma": 90.0}}}, "ground_state": {"method": "r²SCAN", "program": "dft", "energy_above_hull_meV_per_atom": 0, "magnetic_order": "antiferromagnetic"}, "notes_on_the_results": {"notes": ["The cut breaks 11.7 Sr–Bi (3.48 Å) and 11.7 Sr–F (2.48 to 2.50 Å) bonds per nm², for the two new faces together.", "Another cut of this face gives 1.05 J/m², as the mean of its two sides.", "The remaining notes are on the crystal's structure and ground state.", "In its magnetic order, a distortion strains the crystal by up to 0.8% and shifts atoms by up to 0.06 Å, which is averaged out in the structure that is given.", "Spin–orbit coupling takes the ground state's density of states at the Fermi level from 0.06 to 0.01 per eV per atom."]}, "run_times": {"this_property": ["The learned potential PET-OMat, first guess at the structure, which DFT may not use (18 atoms): 10 s on 4 vCPUs (AMD EPYC).", "The learned potential PET-OMat, screening and relaxations of candidate slabs, 4 runs: from 43 s (at most 96 atoms, 1 face) to 3.0 min (at most 96 atoms, 9 faces) on 16 vCPUs, summing to 6.1 min.", "r²SCAN relaxation in a fixed cell, 5 runs (spin-polarised, cell with vacuum): from 51 s (18 atoms, 45 k-points, 5 steps) to 5.5 min (36 atoms, 36 k-points, 6 steps) on 16 vCPUs (AMD EPYC), summing to 15 min.", "r²SCAN single point, 3 runs (36 atoms, spin-polarised): from 17 min (49 k-points, cell with vacuum) to 73 min (390 k-points) on 16 vCPUs (AMD EPYC), summing to 1.9 h.", "r²SCAN single point (72 atoms, 39 k-points, spin-polarised, cell with vacuum): 22 min on 32 vCPUs (AMD EPYC).", "r²SCAN single point, 6 runs (spin-polarised): from 97 s (18 atoms, 91 k-points, cell with vacuum) to 4.9 min (36 atoms, 65 k-points, cell with vacuum) on 16 vCPUs (AMD EPYC), summing to 23 min.", "r²SCAN single point (36 atoms, 7×7×7 k-mesh, spin-polarised): 3.2 min on 32 vCPUs (AMD EPYC).", "r²SCAN relaxation in a fixed cell, 2 runs (spin-polarised, cell with vacuum): 23 min (36 atoms, 25 k-points, 4 steps) and 2.6 h (72 atoms, 18 k-points, 8 steps) on 16 vCPUs (AMD EPYC).", "Together these used 102 vCPU-hours.", "These runs were for 6 cuts of its faces together."]}}